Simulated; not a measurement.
{"formula": "Cu2SiTe3", "space_group": "Cc", "property": "point defect", "of": {"defect": "N on Te's site", "site": ["Te", "4a", 0.3799, 0.084, 0.1345]}, "method": {"name": "HSE06 supercell at one k-point, with the atoms held where r²SCAN+rVV10 left them after a search in PBEsol, and corrected for its size", "program": "VASP 6.6.1, with our DFT code for the band gap and the permittivities, and pydefect 0.10.1 for the correction"}, "notes": ["Only the nearest neighbours are listed, so longer bonds may be left out.", "A shallow level's depth isn't the hybrid's own, since the model takes its mass and permittivity from the study in r²SCAN.", "The remaining notes are on the crystal's structure and ground state.", "The ground state's two gaps alone don't show whether spin–orbit coupling has inverted the bands.", "r²SCAN+rVV10 puts Cu's and Ag's filled d levels too high, so such a compound's gap is typically 0.6 to 1.1 eV too narrow, and can close.", "With spin–orbit coupling a gap in r²SCAN+rVV10 is usually too narrow, unless the bands are inverted, so it needn't be nearer the real one than the gap without."], "caution": "Some of these results are doubtful; see the notes after them.", "structure": {"cell": {"a": 7.191, "b": 12.532, "c": 7.208, "beta": 108.97}, "sites": [["Cu", "4a", 0, 0.0851, 0], ["Cu", "4a", 0.0127, 0.2534, 0.5045], ["Si", "4a", 0.0219, 0.415, 0.0201], ["Te", "4a", 0.3799, 0.084, 0.1345], ["Te", "4a", 0.3858, 0.2481, 0.6329], ["Te", "4a", 0.391, 0.4151, 0.1265]], "relaxed_in": "r²SCAN+rVV10", "starting_structure": "a calculated one from the Materials Project"}, "values": {"host_band_gap_eV": 0.87, "stable_charges": [0, -1], "transition_levels": [{"charges": "0/-1", "above_valence_band_eV": 0.03, "below_conduction_band_eV": 0.84, "kind": "shallow acceptor"}]}, "ground_state": {"method": "r²SCAN+rVV10", "program": "our DFT code", "energy_above_hull_meV_per_atom": 21, "magnetic_order": "none"}, "notes_on_the_results": {"notes": ["Charges from +1 to −1 were calculated, in a supercell of 48 atoms whose images lie 11.0 Å apart. There, at one mean-value k-point, away from Γ, VASP relaxed ten defect structures with PBEsol, and then, with r²SCAN+rVV10, the best at each charge that the defect held. A relaxation stops, often at its first step in the second functional, once it is predicted to gain under 4 meV more in the first or 8 meV in the second, and that gain is counted. One that runs out of steps may have up to 50 meV left. The size correction (after Kumagai and Oba) uses a static permittivity of 11.8 to 14.0 by axis, from our DFT code's perturbation theory with r²SCAN. That functional gives this crystal a direct gap of only 0.52 eV, so the permittivity is a rough one, from a coarse k-mesh that avoids the points of high symmetry. Of three sites it is on the one that is lowest at a charge of −1, by 0.12 and 0.20 eV in PBEsol. Its other charges were started only there, and on another site its levels may differ.", "VASP then ran HSE06 on two of the defect's structures and on the perfect cell, with the atoms held. Those are the states that were stable in r²SCAN or might become so, and the hybrid hasn't tested any other charge. The valence-band top is the perfect cell's highest level, moved by r²SCAN's step from its k-point to the true top, and the gap of 0.9 eV is HSE06's by our DFT code. These values leave out spin–orbit coupling, which narrows the ground state's gap by 0.15 eV.", "As the Fermi level rises through the gap, the defect's charge goes from 0 to −1. (0/−1) is shallow: no deeper state of its hole was found, and a hydrogen-like model with a calculated band mass of 0.33 free-electron masses binds it by roughly 0.027 eV. No positive state was found to be stable in the gap.", "Counting from the valence-band top, the study from r²SCAN+rVV10's energies, in the same gap, has (0/−1) shallow, about 0.027 eV from the valence-band top by a hydrogen-like model.", "At a charge of −1, it has 2 Si at 1.79 Å and 2 Cu at 2.06 to 2.11 Å, where Te had 2 Cu at 2.55 to 2.59 Å and 2 Si at 2.60 to 2.63 Å, and lies 0.4 Å off the site, and 2 Cu atoms have moved 0.8 Å towards the defect's site.", "In HSE06 some of the charge is in a band at a charge of 0, so that state is left out.", "These further numbers aren't settled. A state at a charge of 0 isn't counted, since some of the charge is in a band. If it is counted, then by HSE06's own states, at 0 and −1, (0/−1) lies 0.01 eV above the valence-band top. The energy of so spread a hole depends on the cell. At its one k-point, the perfect crystal's highest filled level lies 0.07 eV below the valence-band top, and the hole gains up to 0.11 eV by exchange with itself.", "The remaining notes are on the crystal's structure and ground state.", "Only estimates put some other structures of this formula higher, so one may still be lower. They rest on stored DFT results in our DFT code's r²SCAN, shifted by a fit to the scale of our DFT code's r²SCAN+rVV10. Only the shift depends on structures that a learned potential relaxed."], "on_the_method": {"known_error": "Only two deep acceptors' levels were checked, which were 0.06 and 0.13 eV deeper than measured."}}, "run_times": {"this_property": ["Our DFT code, r²SCAN single point (12 atoms, 36 k-points): 15 s on 4 vCPUs (Intel Xeon 6975P-C).", "Our DFT code, r²SCAN single point (12 atoms, 135 k-points): 18 s on 16 vCPUs (AMD EPYC).", "Our DFT code, r²SCAN single point with band energies (12 atoms, 80 k-points, bands at 146 k-points): 3 s on one H100 GPU.", "Our DFT code, r²SCAN single point with band energies (12 atoms, 80 k-points, bands at 37 k-points): 42 s on 4 vCPUs (Intel Xeon Platinum 8488C).", "Our DFT code, r²SCAN single point with band energies (12 atoms, 80 k-points, bands at 15 k-points): 9 s on 16 vCPUs (AMD EPYC).", "Our DFT code, HSE06 single point with band energies (12 atoms, 60 k-points, bands at 4 k-points): 4.3 min on 16 vCPUs (AMD EPYC).", "Our DFT code, HSE06 single point (12 atoms, 60 k-points): 3.3 min on 16 vCPUs (AMD EPYC).", "Our DFT code, r²SCAN single point with band energies (12 atoms, 4×4×4 k-mesh, bands at 4 k-points): 17 s on 4 vCPUs (Intel Xeon 6975P-C).", "Our DFT code, r²SCAN DFPT permittivity and Born charges with their ground state (12 atoms, 3×3×3 k-mesh): 14 min on 4 vCPUs (Intel Xeon 6975P-C).", "Our DFT code, r²SCAN DFPT Γ-point phonons with their ground state (12 atoms, 3×3×3 k-mesh): 40 min on 16 vCPUs (Intel Xeon).", "pydefect, finite-size charge corrections, 10 runs: 2 to 4 s each on 4 vCPUs (AMD EPYC), summing to 23 s.", "Its runs, timed or not, include those on the perfect crystal, and the semilocal search for the defect's structures."]}}